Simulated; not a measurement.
{"material": "P6/mmm YbSi₂(11-20) on P6₃/mmc Er(0001)", "family": "joints between two conductors", "design": {"substrate": "Er", "film": "YbSi2", "fit": 1}, "method": "One abrupt interface between two stoichiometric slabs in vacuum, at 0 K, with the film strained to the substrate. Indices are on the axes of each space group's standard setting. Each crystal was relaxed beforehand in r²SCAN+rVV10 in VASP. The learned potential PET-MAD ranked its faces and endings, and with D3 chose the arrangement, and but for magnetic metals and some other magnets set the film's thinning and inner displacements and each slab's far face, which DFT holds as they are. r²SCAN+rVV10 in our DFT code (PAW, 480 eV, dipole correction) relaxed up to 6 Å on each side of the interface, and the same atoms of each slab alone, for up to three pairs of endings. The values are those of the pair with the highest work of separation less the cost of its two cuts, which is the potential's less what the bare slabs gain in DFT.", "check_against_measurements": {"summary": "The works were compared with published values for 30 pairs. The 6 pairs of solid elements, whose values rest on estimated surface energies, were 0.27 J/m² off (root mean square), but the 24 of a metal on a carbide, nitride or boride, mostly measured as liquid drops and then raised by 28% (the median by which the solid metals' calculated surface energies exceed their liquids' measured surface tensions), were 1.3 J/m² too high on average, and their differences hardly beat predicting none (1.15 against 1.26 J/m²). The work functions of 41 faces, nearly all of elements, were 0.31 eV off, and 0.11 eV too low on average. Works between other compounds, and the distance, are unchecked. About a fifth of the library was added after this comparison: most of its magnets, ordered alloys and semimetals, every crystal of over 24 atoms, and those with Pr, Nd or a noble gas.", "properties": {"work of separation": {"bar": "missed, with an error in a change of 1.18 J/m², against a bar of 0.45 and 1.44 for predicting no change", "least_change_taken_as_resolved": "1.45 J/m²"}, "contact potential": {"bar": "missed, with an error in a change of 0.41 eV, against a bar of 0.30 and 0.82 for predicting no change", "least_change_taken_as_resolved": "0.45 eV"}}}, "warnings": ["The 4f electrons of Er are held in the core, as for a trivalent atom, by pslibrary's PAW files with an added f projector that was set by agreement with VASP.", "Nothing tests how far the two crystals would react in time, or whether this interface could be grown. Other faces, endings or oxygen contents can give very different values."], "caution": "Some of these results are doubtful; see the notes after them.", "substrate": {"formula": "Er", "space_group": "P6_3/mmc", "lattice_lengths_A": [3.568, 3.568, 5.516], "face": "(0001)", "cells_in_the_ending": 1, "outer_planes_before_relaxing": "Er, Er at 2.8 Å", "bare_work_function_eV": 3.38}, "film": {"formula": "YbSi2", "space_group": "P6/mmm", "lattice_lengths_A": [3.996, 3.996, 4.191], "face": "(11-20)", "cells_in_the_ending": 1, "outer_planes_before_relaxing": "YbSi₂, YbSi₂ at 2.0 Å", "on_the_relaxed_bare_face": "each element's outermost atom lies at a depth of 0.0 Å for Si and 0.2 Å for Yb", "note": "The lattice lengths are the unstrained crystal's, and the bare levels the strained film's.", "bare_work_function_eV": 4.0}, "fit": "3 cells of YbSi₂(11-20) on 8 of Er(0001), with [1-100] along [11-20], in 88.2 Å² and 94 atoms; the film is strained by +3.1% and −1.7% in the plane and −1.9% along its normal", "values": {"work_of_separation_J_per_m2": 2.38, "shortest_distance_across_A": 2.72, "contact_potential_eV": 0.62}, "standard_errors": {}, "definitions": {"work_of_separation_J_per_m2": "The energy to part the interface into two relaxed slabs, with the film still strained.", "shortest_distance_across_A": "The shortest distance between an atom of the substrate and one of the film.", "contact_potential_eV": "The film's work function less the substrate's, on the bare faces that join."}, "search": ["the learned potential PET-MAD, with D3's dispersion, relaxed 32 placings, and has a work of separation of 2.11 J/m² for this one", "Er ends, before relaxing and in one cell of its face, in Er, Er at 2.8 Å", "YbSi₂ ends, before relaxing and in one cell of its face, in YbSi₂, YbSi₂ at 2.0 Å", "the potential has no spin, and was given Y in place of Er and Ca in place of Yb"], "other_endings": [], "bonding": "shortest distance across 2.72 Å (Si–Er, the film's atom first); contacts within 1.17 times their covalent radii and 0.7 Å of both atoms' shortest: Si–Er 15.9 per nm² at 2.72–3.23 Å, Yb–Er 4.5 per nm² at 3.15–3.46 Å", "structure": {"cell_A": [[7.137, 0.0, 0.0], [0.0, 12.362, 0.0], [0.0, 0.0, 38.4]], "symbols": "Er Er Er Er Er Er Er Er Er Er Er Er Er Er Er Er Er Er Er Er Er Er Er Er Er Er Er Er Er Er Er Er Er Er Er Er Er Er Er Er Yb Si Si Yb Si Si Yb Si Si Yb Si Si Yb Si Si Yb Si Si Yb Si Si Yb Si Si Yb Si Si Yb Si Si Yb Si Si Yb Si Si Yb Si Si Yb Si Si Yb Si Si Yb Si Si Yb Si Si Yb Si Si", "substrate_atoms": 40, "positions_from_the_learned_potential_A": [[1.78, 1.02, 7.17], [0.0, 2.06, 9.94], [1.78, 1.03, 12.83], [0.01, 2.05, 15.73], [1.64, 0.83, 18.49], [5.35, 1.02, 7.17], [3.57, 2.06, 9.94], [5.35, 1.03, 12.83], [3.54, 1.99, 15.74], [5.45, 1.43, 19.02], [3.57, 4.11, 7.17], [1.78, 5.15, 9.94], [3.57, 4.12, 12.83], [1.8, 5.24, 15.61], [3.52, 4.09, 18.33], [1.78, 7.2, 7.17], [0.0, 8.24, 9.94], [1.78, 7.21, 12.83], [7.08, 8.26, 15.81], [1.78, 7.5, 18.54], [0.0, 4.11, 7.17], [5.35, 5.15, 9.94], [7.14, 4.12, 12.83], [5.37, 5.15, 15.62], [0.17, 4.18, 18.34], [5.35, 7.2, 7.17], [3.57, 8.24, 9.94], [5.35, 7.21, 12.83], [3.64, 8.25, 15.74], [5.37, 6.83, 18.86], [3.57, 10.29, 7.17], [1.78, 11.33, 9.94], [3.57, 10.3, 12.83], [1.76, 11.21, 15.77], [3.73, 10.34, 18.6], [0.0, 10.29, 7.17], [5.35, 11.33, 9.94], [7.14, 10.3, 12.83], [5.39, 11.42, 15.83], [6.92, 10.27, 18.99], [5.91, 1.88, 31.23], [3.53, 3.94, 31.23], [1.14, 3.94, 31.22], [2.33, 1.88, 29.19], [7.1, 3.94, 29.19], [4.7, 3.94, 29.2], [5.9, 1.88, 27.17], [3.53, 3.93, 27.17], [1.14, 3.94, 27.16], [2.39, 1.89, 25.2], [7.06, 3.92, 25.17], [4.73, 3.97, 25.2], [5.87, 1.87, 23.13], [3.59, 3.94, 23.19], [1.19, 3.93, 23.21], [2.64, 1.92, 21.39], [0.22, 3.62, 21.07], [5.12, 4.07, 20.58], [5.91, 6.0, 31.23], [3.53, 8.06, 31.23], [1.14, 8.06, 31.22], [2.33, 6.0, 29.19], [7.1, 8.06, 29.19], [4.7, 8.07, 29.2], [5.9, 6.0, 27.17], [3.53, 8.05, 27.17], [1.14, 8.07, 27.16], [2.35, 6.0, 25.17], [7.09, 8.02, 25.15], [4.73, 8.08, 25.16], [5.91, 5.99, 22.99], [3.57, 8.07, 23.12], [1.15, 8.0, 23.13], [2.47, 5.9, 21.35], [0.01, 8.08, 20.95], [4.67, 8.47, 20.99], [5.91, 10.12, 31.23], [3.53, 12.18, 31.23], [1.14, 12.18, 31.22], [2.33, 10.12, 29.19], [7.1, 12.18, 29.19], [4.7, 12.19, 29.2], [5.9, 10.12, 27.17], [3.53, 12.17, 27.17], [1.14, 12.19, 27.16], [2.32, 10.11, 25.17], [7.1, 12.21, 25.17], [4.75, 12.16, 25.19], [6.02, 10.13, 23.18], [3.6, 12.14, 23.18], [1.19, 12.28, 23.19], [2.21, 10.16, 21.47], [0.06, 12.3, 21.05], [4.76, 11.93, 21.04]], "relaxed_positions_A": [[1.78, 1.02, 7.17], [0.0, 2.06, 9.94], [1.78, 1.03, 12.83], [-0.01, 2.03, 15.6], [1.64, 0.83, 18.26], [5.35, 1.02, 7.17], [3.57, 2.06, 9.94], [5.35, 1.03, 12.83], [3.53, 1.97, 15.61], [5.38, 1.42, 18.74], [3.57, 4.11, 7.17], [1.78, 5.15, 9.94], [3.57, 4.12, 12.83], [1.77, 5.22, 15.5], [3.42, 4.11, 18.18], [1.78, 7.2, 7.17], [0.0, 8.24, 9.94], [1.78, 7.21, 12.83], [7.06, 8.22, 15.68], [1.77, 7.45, 18.36], [0.0, 4.11, 7.17], [5.35, 5.15, 9.94], [7.14, 4.12, 12.83], [5.33, 5.12, 15.53], [0.08, 4.17, 18.16], [5.35, 7.2, 7.17], [3.57, 8.24, 9.94], [5.35, 7.21, 12.83], [3.62, 8.23, 15.61], [5.32, 6.84, 18.56], [3.57, 10.29, 7.17], [1.78, 11.33, 9.94], [3.57, 10.3, 12.83], [1.78, 11.19, 15.59], [3.69, 10.33, 18.36], [0.0, 10.29, 7.17], [5.35, 11.33, 9.94], [7.14, 10.3, 12.83], [5.38, 11.39, 15.69], [7.02, 10.25, 18.64], [5.97, 1.86, 30.78], [3.6, 3.92, 30.78], [1.21, 3.92, 30.78], [2.4, 1.86, 28.74], [7.17, 3.93, 28.75], [4.77, 3.93, 28.75], [5.97, 1.87, 26.72], [3.59, 3.92, 26.72], [1.21, 3.93, 26.72], [2.44, 1.87, 24.79], [7.12, 3.92, 24.76], [4.79, 3.94, 24.76], [5.96, 1.84, 22.78], [3.74, 3.91, 22.67], [1.33, 3.9, 22.87], [2.54, 1.85, 21.11], [0.25, 3.75, 20.84], [5.01, 3.99, 20.5], [5.97, 5.98, 30.78], [3.6, 8.04, 30.78], [1.21, 8.04, 30.78], [2.4, 5.98, 28.74], [7.17, 8.05, 28.75], [4.77, 8.05, 28.75], [5.97, 5.99, 26.72], [3.59, 8.04, 26.72], [1.21, 8.05, 26.72], [2.42, 5.98, 24.77], [7.13, 8.03, 24.76], [4.8, 8.06, 24.76], [5.98, 6.0, 22.71], [3.55, 8.06, 22.8], [1.15, 8.02, 22.74], [2.45, 5.94, 21.09], [-0.01, 8.1, 20.64], [4.59, 8.34, 20.71], [5.97, 10.1, 30.78], [3.6, 12.17, 30.78], [1.21, 12.16, 30.78], [2.4, 10.1, 28.74], [7.17, 12.17, 28.75], [4.77, 12.17, 28.75], [5.97, 10.11, 26.72], [3.59, 12.16, 26.72], [1.21, 12.17, 26.72], [2.37, 10.1, 24.78], [7.13, 12.19, 24.77], [4.81, 12.16, 24.78], [6.0, 10.12, 22.8], [3.58, 12.12, 22.82], [1.19, 12.22, 22.79], [2.25, 10.14, 21.16], [0.05, 12.22, 20.7], [4.7, 11.98, 20.74]], "largest_force_eV_per_A": 0.029}, "notes_on_the_results": {"known_limit": "Where our DFT code holds a lanthanide's 4f shell in the core, it uses pslibrary's PAW files with an added f projector. That projector was set by agreement with VASP, so a repeat in VASP isn't wholly independent. "}, "run_times": ["structure search with the learned potential PET-MAD and D3 (94 atoms): 183 s on 16 vCPUs (AMD EPYC).", "r²SCAN+rVV10 relaxation of a slab in our DFT code, 3 runs (54 to 94 atoms): 355 to 4,007 s each on 16 vCPUs (AMD EPYC, Intel Xeon).", "r²SCAN+rVV10 single point of a slab in our DFT code, 2 runs (54 to 94 atoms): 286 to 1,773 s each on 16 vCPUs (AMD EPYC).", "r²SCAN+rVV10 relaxation of a slab in our DFT code (40 atoms): 74 s on 16 vCPUs (AMD EPYC).", "r²SCAN+rVV10 single point of a slab in our DFT code (40 atoms): 153 s on 16 vCPUs (AMD EPYC)."]}